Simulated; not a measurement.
{"formula": "Li3Ag3CuF8", "space_group": "C2/m", "property": "refractive index and optical absorption", "method": {"name": "r²SCAN by independent particles, moved to HSE06's gap, without excitons, local fields, phonons or spin–orbit coupling", "program": "dft", "known_error": "We have no test on magnets, and in our tests on 54 other crystals with direct gaps over 1.2 eV, it missed the refractive index measured below the gap by 3% on average."}, "notes": ["The onsets share the error of HSE06's gap. In our tests on 44 magnetic insulators of 3d metals, HSE06 missed the measured gap, mostly an edge of absorption, by 0.7 eV on average, and was usually too wide.", "The remaining notes are on the crystal's structure and ground state.", "r²SCAN can choose the wrong magnetic order, or give one to a crystal that really has none."], "caution": "Some of these results are doubtful; see the notes after them.", "structure": {"cell": {"a": 10.112, "b": 6.005, "c": 7.121, "beta": 124.86}, "sites": [["Li", "2a", 0, 0, 0], ["Li", "4e", 0.25, 0.25, 0], ["Ag", "2d", 0, 0.5, 0.5], ["Ag", "4f", 0.25, 0.25, 0.5], ["Cu", "2b", 0, 0.5, 0], ["F", "4i", 0.2441, 0, 0.1823], ["F", "4i", 0.274, 0, 0.8188], ["F", "8j", 0.0079, 0.2429, 0.8098]], "relaxed_in": "r²SCAN", "starting_structure": "a calculated one from the Alexandria database"}, "values": {"refractive_index_at_long_wavelengths": 1.63, "electronic_permittivity": 2.64, "refractive_index_at_589_nm": 1.64, "refractive_index_at_589_nm_by_polarisation": {"nearly perpendicular to the ab plane": 1.63, "at 8° from a": 1.65, "nearly perpendicular to the ac plane": 1.65}, "birefringence_at_long_wavelengths": 0.021, "birefringence_at_589_nm": 0.022, "abbe_number": 46, "onset_of_direct_absorption_at_1_per_μm_eV": 3.6, "onset_above_band_gap_eV": 0.01, "onset_of_direct_absorption_at_10_per_μm_eV": 6.56, "direct_absorption_at_589_nm_per_μm": 0, "efficiency_of_an_ideal_solar_cell_0.5_μm_thick_by_direct_absorption_percent": 0.3}, "ground_state": {"method": "r²SCAN", "program": "dft", "energy_above_hull_meV_per_atom": 42, "magnetic_order": "antiferromagnetic", "kind_of_order_is_decided_in_this_method": false}, "notes_on_the_results": {"notes": ["Every transition is moved up by 2.32 eV, which makes the least direct gap 3.59 eV, as in HSE06. That is also its band gap.", "The transition across r²SCAN's least direct gap is forbidden or nearly so: its Kane energy 2|p|²/m is under 0.01 eV. No transition at that point up to 3.0 eV higher has a mean Kane energy of 1 eV.", "Some polarisation reaches 1 per μm at 3.59 eV, but from 3.69 to 4.24 eV none does, and only at 4.79 eV do they all. The first polarisation lies at 39° from a and the last at 7° from a, 43° apart. In between, the strongest absorption falls back to 0.00 per μm, at 3.84 eV.", "Up to 11 eV, the mean ε₂, smoothed by 0.1 eV, has a peak of 2.6 at 7.9 eV.", "The shift exceeds the gap that it corrects, so the strength of the absorption near the edge is uncertain. Where that absorption is strong, the index is uncertain too, even at long wavelengths. In a magnet one shift for all transitions is crude, and those within an ion's own shell, which colour many such crystals, are missing.", "A weaker band lies below the main absorption, and the onset at 1 per μm may be either's.", "The remaining notes are on the crystal's structure and ground state.", "The magnetic order is undecided, since the lowest states are too close to rank with confidence.", "The gap depends on the order: in r²SCAN and on the same k-points, another state, with a net moment of 1.0 μB per formula unit, has a gap that is 0.17 eV narrower.", "Without a U, the gap in r²SCAN of a compound with moments on an open d shell can be several times too narrow."]}, "run_times": {"this_property": ["HSE06 single point with band energies (30 atoms, 24 k-points, bands at 5 k-points, spin-polarised): 3.2 min on 16 vCPUs (Intel Xeon).", "r²SCAN single point with independent-particle optics (30 atoms, 126 k-points, 222 bands, k·p interpolation between the k-points, spin-polarised): 3.5 min on 16 vCPUs (Intel Xeon).", "r²SCAN single point with independent-particle optics (30 atoms, 126 k-points, 1 k-point for the optics, 38 empty bands, spin-polarised): 5.3 min on 16 vCPUs (Intel Xeon).", "Together these used 3.2 vCPU-hours."]}}